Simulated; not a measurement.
{"formula": "Mg(BF4)3", "space_group": "P6_3/m", "property": "magnetic ground state among collinear orders", "method": {"name": "r²SCAN+rVV10", "program": "dft", "known_error": "On oxides and halides that come out as metals without a U in our tests, it told rightly whether a magnet has a net moment or is an antiferromagnet in 25 of 44, and gave moments to 32 of 38 that have no magnetic order. Its competing phases and elements may have used one too. Put on one zero, their energies agreed within 0.13 meV per atom in nine of ten, but about one magnetic run in fifty ended in another state."}, "notes": ["The moments are spins alone, and a site's is that within a sphere whose radius is about 0.4 of its atom's shortest bond.", "A label such as F1 counts that element's sites, in the structure's order.", "r²SCAN+rVV10 can give a metal moments that are too large, or that the real one lacks, and can choose the wrong order."], "caution": "Some of these results are doubtful; see the notes after them.", "values": {"magnetic_order": "ferromagnetic", "kind_of_order_is_decided_in_this_method": false, "net_moment_μB_per_formula_unit": 1.0, "magnetisation_T": 0.064, "site_moments_μB": {"F1": 0.11, "F2": 0.13}, "spin_polarisation_at_fermi_level_percent": -100, "whole_band_gap_of_the_insulating_spin_eV": 9.85, "list_of_orders": [{"order": "parallel spins", "energy_meV_per_magnetic_atom": 0}, {"order": "weak moments", "energy_meV_per_magnetic_atom": 2.5}, {"order": "no moments", "energy_meV_per_magnetic_atom": 17.3}]}, "structure": {"cell": {"a": 9.243, "c": 4.912}, "sites": [["Mg", "2c", "1/3", "2/3", 0.25], ["B", "6h", 0.4053, 0.1205, 0.25], ["F", "6h", 0.0492, 0.3406, 0.25], ["F", "6h", 0.3281, 0.2154, 0.25], ["F", "12i", 0.1594, 0.6506, 0.5171]], "relaxed_in": "r²SCAN+rVV10", "starting_structure": "a calculated one from the Alexandria database"}, "ground_state": {"method": "r²SCAN+rVV10", "program": "dft", "energy_above_hull_meV_per_atom": 69}, "notes_on_the_results": {"notes": ["By their coarse meshes of k-points, the list's energies can be several meV off.", "The polarisation is averaged over about 0.1 eV, and is negative since it favours the minority spin.", "The crystal's relaxation moved far from the starting structure.", "The magnetic order is undecided, since the lowest states are too close to rank with confidence. One of them has a net moment of 0.3 μB per formula unit, and the values are for another.", "No state is clearly lower than this one, of those found from eight collinear starts. The list's distances and energies, per magnetic atom, are from rougher runs with fewer k-points, on the structure relaxed from parallel spins. With the two compared states relaxed and with the full k-points, the best other state, which has no moments, lies 17.6 meV per magnetic atom higher. One rougher run, whose opposed spins are slight within the atomic spheres, ended 1.4 meV per magnetic atom above parallel spins, and isn't counted among the other states. So parallel spins may lead by less or not at all. The atoms that count as magnetic here are half of the F.", "The ground state's Fermi level lies about 0.3 eV below a gap of about 9.2 eV, with 2 holes between them for every 32 atoms. It is a half-metal, with its gap in the majority spin. The crystal's carriers and moments are those of holes in its anions' p bands. A functional without exact exchange spreads such holes too far, and so can a hybrid on the same symmetric structure. A real crystal would probably trap them, on single anions or in bonds between two, and not be a magnetic metal."]}}